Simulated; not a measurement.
{"formula": "K3YV2O8", "space_group": "P-3m1", "property": "band gap under pressure", "method": {"name": "r²SCAN, from cells of slightly less and more volume with the shape and atoms relaxed, at 0 K", "program": "dft", "known_error": "In our tests of r²SCAN on nine mostly stiff crystals without moments, the gap's dE/d ln V was on average 1.0 eV from the measured one and its dE/dP 7 meV per GPa, though a soft crystal's error per GPa can be many times that."}, "notes": ["The remaining notes are on the crystal's structure and ground state.", "A real form can lie above another if it is made at high pressure or temperature. DFT can also misrank two forms, as r²SCAN puts rutile above anatase, and hcp Co above bcc.", "In a chromate or an alkali metal's vanadate, the gap in r²SCAN can be too wide, as four were by 15 to 23% in our tests."], "caution": "Some of these results are doubtful; see the notes after them.", "structure": {"cell": {"a": 5.919, "c": 7.523}, "sites": [["K", "1a", 0, 0, 0], ["K", "2d", "1/3", "2/3", 0.3178], ["Y", "1b", 0, 0, 0.5], ["V", "2d", "1/3", "2/3", 0.7608], ["O", "2d", "1/3", "2/3", 0.9794], ["O", "6i", 0.1751, 0.8249, 0.679]], "relaxed_in": "r²SCAN", "starting_structure": "a measured one from the Crystallography Open Database"}, "values": {"gap_slope_with_pressure_meV_per_GPa": 8.8, "gap_slope_with_log_volume_eV": -0.42, "least_direct_gap_slope_with_log_volume_eV": -0.41, "hydrostatic_bulk_modulus_GPa": 48.3}, "ground_state": {"method": "r²SCAN", "program": "dft", "energy_above_hull_meV_per_atom": 6, "band_gap_eV": 3.8, "magnetic_order": "none"}, "notes_on_the_results": {"notes": ["With 2% less and more volume (steps of 0.02 in ln V), and the shape and atoms relaxed, the pressure changes by +1.02 and −0.91 GPa, which is a bulk modulus of 48.3 GPa. Each 1% of volume changes a by 0.27% and c by 0.47%.", "The r²SCAN gap changes by +9 meV when squeezed and by −8 meV when stretched, so dE/d ln V is −0.42 eV and dE/dP is 8.8 meV per GPa.", "The least direct gap changes by +9 meV when squeezed and by −7 meV when stretched, so its dE/d ln V is −0.41 eV and its dE/dP is 8.4 meV per GPa.", "Its elastic constants didn't settle whether the structure is mechanically stable, and these results are for it with its symmetry kept.", "A slope of under 1 eV in the volume is within the method's error, so even its sign is unsure.", "The remaining notes are on the crystal's structure and ground state.", "The crystal lies 6 meV per atom above another structure of this formula, one built by analogy with a form of K₃NdV₂O₈, in space group P2_1/m."]}, "run_times": {"this_property": ["r²SCAN relaxation in a fixed cell, 7 runs (14 atoms, 240 k-points): from 7 s (1 step) to 16 s (5 steps) on 16 vCPUs (AMD EPYC), summing to 73 s.", "r²SCAN single point with band energies, 3 runs (14 atoms, 48 k-points, bands at 36 k-points): 11 s each on 4 vCPUs (AMD EPYC), summing to 33 s.", "Together these used 22 vCPU-minutes."]}}